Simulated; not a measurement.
{"reaction": "[Ta(C₃H₂O₄)(OH)₃(H₂O)] + C₃H₄O₄ ⇌ [Ta(C₃H₂O₄)(C₃H₃O₄)(OH)₂(H₂O)] + H₂O", "what": "Exchange of hydroxide, oxide or water for C₃H₄O₄, to give Ta(V) with 2 × malonate, at a net charge of 0", "ligand": {"name": "malonate", "as_a_neutral_molecule": "C₃H₄O₄", "SMILES_without_its_movable_protons,_and_with_its_donors_numbered": "[O-:1]C(=[O:2])CC([O-:3])=[O:4]"}, "about": "An equilibrium in water at 25 °C and infinite dilution, of the sort that decides what wet etches, cleans and polishes dissolve and keep in solution. A complex here has one central atom, and is given in its lowest form found, with whatever number of bound waters that has. Ions and ligands are crossed to fill series, so many of these species would really precipitate, polymerise or react further, or form too slowly to be seen, and none of that is considered.", "series": ["Exchange of hydroxide, oxide or water for C₃H₄O₄, to give M(V) with 2 × malonate, at a net charge of 0", "Exchange of hydroxide, oxide or water for L, with a charge of 0, to give Ta(V) with 2 × L, at a net charge of 0", "Exchange of hydroxide, oxide or water for C₃H₄O₄, to give Ta(V) with n × malonate, at a net charge of 0", "Exchange of hydroxide, oxide or water for C₃H₄O₄, to give Ta(V) with 2 × malonate, at a net charge of q"], "method": {"solvent": "There are two models of the water, both inside a continuum. The fuller one gives each solute 12 explicit outer waters, beyond any that are bound to its centre. The other has no outer waters. The continuum has no hydrogen bonds, and hydrates small or highly charged ions too weakly, so without outer waters a reaction that neutralises charge is often too favourable by many powers of ten.", "structures": "The learned potential OrbMol-v2, with a cheap continuum and corrections from DFT, searched the number of bound waters, the donors, the protons' places, the shape and the conformation. The lowest forms were then relaxed in B3LYP-D4 by PySCF, in C-PCM water with SMD's radii, with def2-SVP on H to F, def2-TZVP on heavier atoms (less the main groups' f functions), and diffuse functions on N, chalcogens and halogens. They were ranked by their free energy in ωB97M-V, the main method, less 8 kJ/mol for each bound water, which is our estimate of its gain from outer waters. The lowest was given outer waters, as were any close second and any likely form with one or two more bound waters, which may last only among outer ones. The lowest of those was then taken, by that method and the potential's vibrations, or by DFT's own where those were in doubt. It's used in every method. The model with no outer waters uses the form from which that cluster was begun, which needn't be its own lowest. Except under its clusters, a species is described below as it is with no outer waters.", "outer_waters": "The learned potential searched about 250 arrangements of the outer waters on that form, and B3LYP-D4 relaxed the whole of the likeliest cluster in which the solute keeps its protons and ligands. Its vibrations are from one-sided differences of DFT's forces, less the potential's estimate of their anharmonic error. A solute X has the chemical potential of X(H₂O)₁₂, less that of (H₂O)₁₂ at a twelfth of the liquid's concentration. One minimum so stands for the liquid's many arrangements. Bound waters may come off as it relaxes, which leaves more than 12 outer ones, and those further ones are subtracted at water's own chemical potential. The solute's conformation isn't searched again among the waters, so it may keep an inner hydrogen bond that they would really open. A free ligand, or an ion with only water's ligands, usually has the mean of two or three independent searches. Any CCSD(T) value with outer waters is ωB97M-V's, plus what CCSD(T) changes in the reaction without them, in which each proton is for this counted as H₃O⁺ less H₂O. There is none if a species has another form among the waters.", "free_energies": "All methods share the terms for nuclear motion: a rigid rotor with B3LYP-D4's unscaled harmonic vibrations, from differences of its forces, with Grimme's free-rotor entropy for modes under about 100 cm⁻¹. Small imaginary wavenumbers, which waters' nearly free turns often give, count as real. The terms include the spin's multiplicity and the symmetry number, which for a complex and its clusters is that of its donors on the nearest ideal polyhedron, halved if it's chiral and its ligand isn't. A linear complex has the whole molecule's, if that is larger. Other forms, conformers and orbital degeneracy aren't counted. Solutes are at 1 mol/L, and water is the pure liquid.", "stand_ins": "So it searched again, with a closed-shell element standing in for the centre, for the outer waters of [Ta(C₃H₂O₄)(OH)₃(H₂O)], and for the outer waters of [Ta(C₃H₂O₄)(C₃H₃O₄)(OH)₂(H₂O)]. DFT relaxed both results with the real element, and the second was taken if it was clearly lower or a new form.", "open_forms": "Where one of the free ligand's lowest forms was closed by a hydrogen bond from an acidic OH, its open conformers were searched too, and the lowest was also given outer waters, unless it lay far higher.", "energies": "Final energies are single points by PySCF, in the def2-TZVPD basis with density fitting, in SMD's continuum of water at 25 °C, with SMD18's radii for Br and I and at least 2 Å for each metal. Elements past Kr have def2's scalar-relativistic core potentials, and there is no other relativity, no spin–orbit coupling and no counterpoise correction. The second continuum is C-PCM, with 1.2 times the van der Waals radii (1.32 Å for H, and at least 2.4 Å for metals) and no surface tensions. The values in a vacuum are on the same structures. There most ions with two or more negative charges don't bind their last electrons, which only the basis holds in.", "water": "With outer waters, a water molecule's chemical potential is the step from (H₂O)₁₂ to (H₂O)₁₃, by the means of about 16 searches of each. Without them, it's that of one molecule in the continuum, at 55.34 mol/L.", "properties": "Charges, spins and Wiberg's bond orders are of ωB97M-V's orbitals in SMD, in intrinsic atomic orbitals that are built on the free atoms' Hartree–Fock orbitals. The frontier levels are that calculation's too, where the lowest empty one is often a diffuse state, and the dipole is about the centre of mass.", "tests": "Of 464 species that were searched again with twice the starts, 13 came out over 14 kJ/mol lower with outer waters, which is 2.5 powers of ten in a constant, and 13 as much higher. The largest fall was 25 kJ/mol. Of 925 searches of outer waters on ions that had several, 1 ended over 25 kJ/mol above their middle one, or the lower of two. Such a stray is left out, but wouldn't be noticed in a complex with a ligand, which nearly always has only one. In 189 reactions with no outer waters, ωB97M-V/def2-QZVPPD was 2.9 kJ/mol from the main method on average (4.2% of their free energies' mean size). In 189 reactions with no outer waters, ωB97M-V by Psi4 was 0.9 kJ/mol from the main method on average (1.3% of their free energies' mean size).", "runs": "The runs below include those on rival forms, whose warnings needn't apply to the forms that are used."}, "results": [{"model": "with 12 outer waters", "equation": "[Ta(C₃H₂O₄)(OH)₃(H₂O)] + C₃H₄O₄ ⇌ [Ta(C₃H₂O₄)(C₃H₃O₄)(OH)₂(H₂O)] + H₂O", "known_error": "We found too few measured constants of this sort to check it. As a rough guide, this is the check of our binding constants. Against 553 binding constants that were measured, or follow from measured constants, ωB97M-V's values with 12 outer waters were 2.5 powers of ten off on average (50% of their mean size), with a mean error of +1.8.", "scatter": "Independent searches of one solute's outer waters scatter by about 6 kJ/mol, which here is a standard deviation of about 1.5 in the value.", "log₁₀ K of exchange": {"ωB97M-V": -1.0, "PBE0-D3(BJ)": -1.1, "r²SCAN-D4": -1.7}, "agreement": "The 3 methods agree in sign, and span 0.7, or 70% of ωB97M-V's value. They share the structures and the model of the water, whose errors aren't in that spread."}, {"model": "with no outer waters", "equation": "[Ta(C₃H₂O₄)(OH)₃(H₂O)] + C₃H₄O₄ ⇌ [Ta(C₃H₂O₄)(C₃H₃O₄)(OH)₂(H₂O)] + H₂O", "known_error": "We found too few measured constants of this sort to check it. As a rough guide, this is the check of our binding constants. Against 553 binding constants that were measured, or follow from measured constants, ωB97M-V's values with no outer waters were 9.3 powers of ten off on average (185% of their mean size), with a mean error of +9.3.", "log₁₀ K of exchange": {"ωB97M-V": -2.9, "PBE0-D3(BJ)": -3.1, "r²SCAN-D4": -2.8, "LC-ωPBE-D3(BJ)": -3.3}, "agreement": "The 4 methods agree in sign, and span 0.5, or 17% of ωB97M-V's value. They share the structures and the model of the water, whose errors aren't in that spread.", "in_another_continuum": {"ωB97M-V in C-PCM": -2.5}}], "species": [{"species": "[Ta(C₃H₂O₄)(OH)₃(H₂O)]", "spin": "singlet", "coordination_number": 6, "shape": "distorted octahedral", "opposite_each_other": ["H₂O and OH", "OH and carboxyl O of C₃H₂O₄", "OH and carboxyl O of C₃H₂O₄"], "bonds_to_the_centre": [{"donor": "carboxyl O of C₃H₂O₄", "B3LYP-D4_lengths_Å": [2.039, 2.05], "ωB97M-V_bond_orders": [0.59, 0.57]}, {"donor": "OH", "B3LYP-D4_lengths_Å": [1.905, 1.909, 1.91], "ωB97M-V_bond_orders": [0.99, 0.97, 0.97]}, {"donor": "H₂O", "B3LYP-D4_lengths_Å": [2.288], "ωB97M-V_bond_orders": [0.29]}], "ωB97M-V_charges_e": {"Ta": 2.01, "C₃H₂O₄": -1.18, "H₂O": 0.19, "OH, on average": -0.34}, "most_positive_proton": {"on": "O", "ωB97M-V_charge_e": 0.445, "B3LYP-D4_bond_length_Å": 0.972}, "ωB97M-V_levels_eV": {"highest filled": -10.367, "lowest empty": 0.627}, "ωB97M-V_dipole_D": 13.06, "symmetry_number": 1, "searched": {"relaxations by the learned potential": 660, "constitutions ranked by DFT": 90}, "its_clusters_with_outer_waters": [{"hydrogen_bonds_given_to_the_outer_waters": 5, "hydrogen_bonds_taken_from_them": 6, "ωB97M-V_charge_on_them_e": 0.1, "B3LYP-D4_bonds_to_the_centre_Å": {"carboxyl O of C₃H₂O₄": [2.049, 2.069], "OH": [1.908, 1.91, 1.936], "H₂O": [2.209]}}]}, {"species": "C₃H₄O₄", "spin": "singlet", "the_ligands'_movable_protons_are_on": {"carboxyl O": 2}, "most_positive_proton": {"on": "O", "ωB97M-V_charge_e": 0.434, "B3LYP-D4_bond_length_Å": 0.977}, "ωB97M-V_most_negative_donor's_charge_e": -0.59, "ωB97M-V_levels_eV": {"highest filled": -10.992, "lowest empty": 0.852}, "ωB97M-V_dipole_D": 4.01, "symmetry_number": 1, "searched": {"relaxations by the learned potential": 352, "constitutions ranked by DFT": 2}, "its_clusters_with_outer_waters": [{"hydrogen_bonds_given_to_the_outer_waters": 2, "hydrogen_bonds_taken_from_them": 4, "ωB97M-V_charge_on_them_e": 0.11}, {"hydrogen_bonds_given_to_the_outer_waters": 2, "hydrogen_bonds_taken_from_them": 5, "ωB97M-V_charge_on_them_e": 0.05}, {"hydrogen_bonds_given_to_the_outer_waters": 2, "hydrogen_bonds_taken_from_them": 3, "ωB97M-V_charge_on_them_e": 0.13}]}, {"species": "[Ta(C₃H₂O₄)(C₃H₃O₄)(OH)₂(H₂O)]", "spin": "singlet", "coordination_number": 6, "shape": "distorted octahedral", "opposite_each_other": ["H₂O and OH", "OH and carboxyl O of C₃H₂O₄", "carboxyl O of C₃H₂O₄ and carboxyl O of C₃H₃O₄"], "bonds_to_the_centre": [{"donor": "carboxyl O of C₃H₃O₄", "B3LYP-D4_lengths_Å": [1.999], "ωB97M-V_bond_orders": [0.67]}, {"donor": "carboxyl O of C₃H₂O₄", "B3LYP-D4_lengths_Å": [2.006, 2.026], "ωB97M-V_bond_orders": [0.66, 0.6]}, {"donor": "OH", "B3LYP-D4_lengths_Å": [1.882, 1.885], "ωB97M-V_bond_orders": [1.06, 1.06]}, {"donor": "H₂O", "B3LYP-D4_lengths_Å": [2.269], "ωB97M-V_bond_orders": [0.3]}], "ωB97M-V_charges_e": {"Ta": 2.01, "C₃H₂O₄": -1.07, "C₃H₃O₄": -0.53, "OH, on average": -0.29, "H₂O": 0.16}, "the_ligands'_movable_protons_are_on": {"carboxyl O": 1}, "most_positive_proton": {"on": "O", "ωB97M-V_charge_e": 0.444, "B3LYP-D4_bond_length_Å": 0.971}, "ωB97M-V_levels_eV": {"highest filled": -10.491, "lowest empty": 0.398}, "ωB97M-V_dipole_D": 11.4, "symmetry_number": 0.5, "searched": {"relaxations by the learned potential": 308, "constitutions ranked by DFT": 32}, "B3LYP-D4_harmonic_wavenumbers_cm⁻¹": "37 41 56 70 77 86 99 104 125 136 137 147 159 191 202 213 225 230 238 281 289 305 316 332 339 358 367 409 425 455 507 542 558 570 615 644 662 672 680 705 734 776 794 821 921 961 964 971 986 995 1136 1179 1222 1265 1281 1300 1310 1355 1373 1386 1417 1577 1669 1691 1712 1757 3044 3101 3161 3176 3454 3487 3781 3798 3830", "B3LYP-D4_atoms_Å": "Ta 0.000 0.000 0.000; O 3.529 -1.745 1.382; C 2.318 -1.607 1.301; O 1.779 -0.852 0.364; C 1.377 -2.342 2.237; C 0.124 -1.612 2.676; O -0.352 -0.710 1.865; O -0.440 -1.885 3.734; H 1.928 -2.699 3.114; H 1.025 -3.233 1.684; O -3.045 -1.447 2.766; C -3.316 -0.184 2.453; O -2.992 0.766 3.138; C -4.030 -0.073 1.115; C -3.075 -0.560 0.040; O -1.989 0.176 -0.088; O -3.258 -1.574 -0.619; H -4.929 -0.703 1.115; H -4.292 0.977 0.937; O 0.376 1.761 0.556; O 0.405 0.196 -1.828; O -0.544 -2.125 -0.580; H -2.336 -1.497 3.453; H 0.727 2.540 0.098; H 0.641 -0.288 -2.632; H -1.489 -2.214 -0.842; H -0.013 -2.526 -1.288", "its_clusters_with_outer_waters": [{"hydrogen_bonds_given_to_the_outer_waters": 4, "hydrogen_bonds_taken_from_them": 7, "ωB97M-V_charge_on_them_e": 0.15, "B3LYP-D4_bonds_to_the_centre_Å": {"carboxyl O of C₃H₃O₄": [2.003], "carboxyl O of C₃H₂O₄": [2.024, 2.064], "OH": [1.871, 1.876], "H₂O": [2.224]}}], "the_first_cluster's_B3LYP-D4_atoms_Å": "Ta 0.000 0.000 0.000; O 3.463 -2.143 0.793; C 2.248 -1.974 0.822; O 1.665 -1.150 -0.017; C 1.357 -2.734 1.779; C 0.288 -1.912 2.481; O -0.284 -0.966 1.801; O -0.025 -2.169 3.644; H 1.966 -3.265 2.518; H 0.817 -3.484 1.173; O -3.499 -0.220 2.991; C -3.500 0.992 2.480; O -3.065 1.979 3.058; C -4.059 1.021 1.067; C -3.142 0.202 0.183; O -1.899 0.604 0.203; O -3.515 -0.766 -0.476; H -5.069 0.593 1.051; H -4.078 2.058 0.706; O 0.790 1.491 0.819; O 0.244 0.504 -1.786; O -0.974 -1.836 -0.792; H -2.927 -0.295 3.837; H 1.394 2.230 0.454; H 0.132 0.256 -2.755; H -1.947 -1.715 -0.871; H -0.633 -2.190 -1.682; O 4.331 2.111 1.421; H 4.463 1.389 0.770; H 3.639 2.666 1.016; O -0.914 3.489 1.902; H -0.383 2.709 1.638; H -1.763 3.113 2.203; O 4.591 0.083 -0.523; H 4.247 -0.757 -0.143; H 5.481 -0.120 -0.848; O -6.197 -1.631 -0.443; H -6.680 -1.039 -1.038; H -5.275 -1.295 -0.458; O 0.108 -0.160 -4.308; H 1.064 -0.073 -4.551; H -0.385 0.427 -4.902; O -0.035 -2.684 -3.070; H -0.198 -1.917 -3.657; H 0.943 -2.630 -2.920; O 2.627 -2.172 -2.626; H 2.470 -1.672 -1.805; H 2.781 -1.482 -3.308; O 2.907 1.552 -2.191; H 2.011 1.206 -2.001; H 3.502 1.017 -1.615; O 0.017 4.966 -0.252; H 0.116 5.897 -0.001; H -0.440 4.540 0.512; O 2.242 3.380 -0.140; H 2.497 2.998 -1.008; H 1.531 4.051 -0.296; O 2.815 -0.026 -4.428; H 3.439 0.144 -5.150; H 2.990 0.655 -3.732; O -1.866 -0.593 4.942; H -2.216 -1.119 5.678; H -1.198 -1.173 4.495"}], "run_times": ["a search by a learned potential (OrbMol-v2, with a cheap continuum), with single points by B3LYP-D4 in C-PCM water in PySCF (25 atoms): 440 s on 16 vCPUs (Intel Xeon).", "relaxation of the likeliest forms by B3LYP-D4 in C-PCM water, in PySCF, 3 runs (22 to 25 atoms): 266 to 812 s each on 8 vCPUs (AMD EPYC).", "a search by a learned potential (OrbMol-v2, with a cheap continuum), with single points and forces by B3LYP-D4 in C-PCM water in PySCF, 3 runs (25 to 33 atoms): 590 to 1,262 s each on 16 vCPUs (AMD EPYC).", "a search by a learned potential (OrbMol-v2, with a cheap continuum), with single points by B3LYP-D4 in C-PCM water in PySCF, 2 runs (3 to 11 atoms): 18 to 197 s each on 8 vCPUs (AMD EPYC).", "relaxation of the likeliest forms by B3LYP-D4 in C-PCM water, in PySCF, 3 runs (3 to 11 atoms): 17 to 144 s each on 4 vCPUs (AMD EPYC).", "vibrations by B3LYP-D4 in C-PCM water, in PySCF, 3 runs (3 to 11 atoms): 5 to 209 s each on 4 vCPUs (AMD EPYC).", "def2-TZVPD single points in PySCF, in four functionals in SMD water, and in ωB97M-V also in C-PCM and a vacuum, 12 runs (3 to 22 atoms): 11 to 1,100 s each on 4 vCPUs (AMD EPYC, Intel Xeon).", "def2-TZVPD single points in PySCF, in four functionals in SMD water, and in ωB97M-V also in C-PCM and a vacuum, 5 runs (24 to 30 atoms): 582 to 1,614 s each on 8 vCPUs (AMD EPYC).", "vibrations by B3LYP-D4 in C-PCM water, in PySCF, 5 runs (19 to 27 atoms): 514 to 1,450 s each on 16 vCPUs (AMD EPYC, Intel Xeon).", "a search for forms with more bound waters by a learned potential (OrbMol-v2, with a cheap continuum), with single points by B3LYP-D4 in C-PCM water in PySCF, 2 runs (25 to 30 atoms): 84 to 132 s each on 8 vCPUs (AMD EPYC).", "a search of outer waters by a learned potential (OrbMol-v2, with a cheap continuum), 10 runs (47 to 63 atoms): 654 to 1,555 s each on 32 vCPUs (AMD EPYC, Intel Xeon).", "relaxation with outer waters by B3LYP-D4 in C-PCM water, in PySCF, 10 runs (47 to 58 atoms): 398 to 1,634 s each on 16 vCPUs (AMD EPYC, Intel Xeon).", "a search of outer waters by a learned potential (OrbMol-v2, with a cheap continuum), with a closed-shell stand-in for the centre, 4 runs (55 to 63 atoms): 1,549 to 3,483 s each on 32 vCPUs (AMD EPYC).", "def2-TZVPD single points in PySCF, in three functionals in SMD water, 3 runs (55 to 60 atoms): 1,244 to 1,709 s each on 32 vCPUs (AMD EPYC, Intel Xeon).", "vibrations with outer waters by B3LYP-D4 in C-PCM water, in PySCF, 10 runs (47 to 63 atoms): 1,729 to 6,920 s each on 32 vCPUs (AMD EPYC, Intel Xeon).", "a search by a learned potential (OrbMol-v2, with a cheap continuum), with single points and forces by B3LYP-D4 in C-PCM water in PySCF (11 atoms): 156 s on 8 vCPUs (AMD EPYC).", "def2-TZVPD single points in PySCF, in three functionals in SMD water, 6 runs (47 atoms): 655 to 1,094 s each on 16 vCPUs (AMD EPYC, Intel Xeon).", "relaxation of the likeliest forms by B3LYP-D4 in C-PCM water, in PySCF (30 atoms): 1,496 s on 16 vCPUs (AMD EPYC).", "relaxation with outer waters by B3LYP-D4 in C-PCM water, in PySCF, 4 runs (60 to 63 atoms): 1,285 to 1,933 s each on 32 vCPUs (AMD EPYC).", "def2-TZVPD single points in PySCF, in three functionals in SMD water (63 atoms): 1,368 s on 60 vCPUs (Intel Xeon)."]}